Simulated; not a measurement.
{"formula": "Sr2Am(PO4)2", "space_group": "R-3m", "property": "refractive index and optical absorption", "method": {"name": "r²SCAN by independent particles, moved to HSE06's gap, without excitons, local fields, phonons or spin–orbit coupling", "program": "dft", "known_error": "In our test on PbTe, whose gap spin–orbit coupling nearly closes, this method falsely made it a solar cell of 28% efficiency."}, "notes": ["Spin–orbit coupling, which is left out, may change the gap and this spectrum.", "The onsets share the error of HSE06's gap. We have no test on such magnets, and in our tests on four magnetic dioxides of actinides HSE06 missed the measured gap by 0.3 eV on average.", "The remaining notes are on the crystal's structure and ground state.", "Nearly all the compounds of Am from which the hull is built are copies of like elements' compounds, so a missing competing phase is likelier than usual.", "A partly filled 5f shell has several states in r²SCAN, and a calculation can end in one that is up to 0.1 eV per atom above the lowest, with another gap and another ranking of the magnetic orders. In our tests against measurement, r²SCAN bound trivalent americium too weakly, by about 0.8 eV for each Am atom, and tetravalent by 0.4. So it can make americium divalent where it really isn't.", "The ground state's moments on americium are the spins alone, without the orbital moments that spin–orbit coupling brings. In trivalent americium, the usual kind, the orbital moment cancels the spin, so americium may really have no moment.", "r²SCAN puts the filled 5f levels of americium too high and the empty ones too low, so the real gap may be much wider than r²SCAN's, as it was by 1.5 to 2 eV in our tests of three dioxides.", "The ground state's two gaps alone don't show whether spin–orbit coupling has inverted the bands.", "With spin–orbit coupling a gap in r²SCAN is usually too narrow, unless the bands are inverted, so it needn't be nearer the real one than the gap without.", "r²SCAN can choose the wrong magnetic order, or give one to a crystal that really has none."], "caution": "Some of these results are doubtful; see the notes after them.", "structure": {"cell": {"a": 5.404, "c": 19.929}, "sites": [["Sr", "6c", 0, 0, 0.2074], ["Am", "3a", 0, 0, 0], ["P", "6c", 0, 0, 0.4076], ["O", "6c", 0, 0, 0.3306], ["O", "18h", 0.1555, 0.8445, 0.5659]], "relaxed_in": "r²SCAN", "starting_structure": "a guess, made by putting other elements into another crystal's structure, with its cell estimated from like compounds, by learned potentials and a fit to DFT's volumes"}, "values": {"refractive_index_at_long_wavelengths": 1.8, "electronic_permittivity": 3.25, "refractive_index_at_589_nm": 1.85, "refractive_index_at_589_nm_by_polarisation": {"across c": 1.85, "along c": 1.83}, "birefringence_at_long_wavelengths": 0.006, "birefringence_at_589_nm": 0.017, "abbe_number": null, "onset_of_direct_absorption_at_1_per_μm_eV": 2.83, "onset_above_band_gap_eV": 0.65, "onset_of_direct_absorption_at_10_per_μm_eV": 3.75, "direct_absorption_at_589_nm_per_μm": 0, "efficiency_of_an_ideal_solar_cell_0.5_μm_thick_by_direct_absorption_percent": 7.0}, "ground_state": {"method": "r²SCAN", "program": "dft", "energy_above_hull_meV_per_atom": 32, "magnetic_order": "ferromagnetic", "kind_of_order_is_decided_in_this_method": false}, "notes_on_the_results": {"notes": ["Spin–orbit coupling takes much of r²SCAN's gap, so this spectrum, which lacks it, may be far from the real one.", "Every transition is moved up by 1.40 eV, which makes the least direct gap 2.20 eV, as in HSE06. The band gap in HSE06 is 2.17 eV, and without phonons nothing is absorbed between the two.", "The transition across r²SCAN's least direct gap, at Γ, is weak: its Kane energy 2|p|²/m is 0.03 eV, as a mean over polarisations (0.04 across c and 0.00 along c). That is summed over the 2 transitions within about 0.03 eV of the lowest. No transition at that point up to 3.0 eV higher has a mean Kane energy of 1 eV.", "Direct absorption that is under 1 per μm, but can still matter in a thick piece, begins at the least direct gap of 2.20 eV.", "Some polarisation reaches 1 per μm at 2.80 eV, and at 3.28 eV all of them do, a spread of 0.47 eV. By axis, it is first reached at 2.80 eV across c and 3.28 eV along c. In between, the strongest absorption falls back to 0.91 per μm, at 2.96 eV.", "Up to 9 eV, the mean ε₂, smoothed by 0.1 eV, has peaks of 1.0 at 4.3 eV and 0.41 at 7.1 eV.", "The mean index rises by 0.0403 from 656 to 486 nm, for an Abbe number of 21.0, which doesn't count, since the crystal absorbs at or near those wavelengths.", "Sunlight (AM1.5G) offers 11.1 mA/cm² above the band gap of 2.17 eV, of which a film 500 nm thick on a mirror, with no reflection at its front, absorbs 4.1. With only the radiative loss of a perfect absorber with that gap, a film's efficiency would be 7.0%. That is as uncertain as the absorption near the edge.", "The shift exceeds the gap that it corrects, so the strength of the absorption near the edge is uncertain. Where that absorption is strong, the index is uncertain too, even at long wavelengths. In a magnet one shift for all transitions is crude, and those within an ion's own shell, which colour many such crystals, are missing. With Am, spin–orbit coupling could lower the edge by anything from almost nothing to about 1.2 eV, and no value from this spectrum is corrected for that. If p, d or f levels of Am form a band edge, spin–orbit coupling mixes them, which can brighten a weak or forbidden transition, though not one that parity forbids, and can shrink the spread between polarisations. r²SCAN misplaces the f levels of Am, so the transitions from or to them are unreliable.", "The remaining notes are on the crystal's structure and ground state.", "The magnetic order is undecided, since the lowest states are too close to rank with confidence.", "The gap depends on the order: in r²SCAN and on the same k-points, another state, with opposed spins and no net moment, has a gap that is 0.16 eV wider."]}, "run_times": {"this_property": ["HSE06 single point with band energies (13 atoms, 50 k-points, bands at 2 k-points, spin-polarised): 91 s on 16 vCPUs (Intel Xeon).", "PBEsol+U single point (13 atoms, 16 k-points, spin-polarised): 7 s on 4 vCPUs (Intel Xeon).", "HSE06 single point (13 atoms, 50 k-points, spin-polarised): 47 s on 16 vCPUs (Intel Xeon).", "r²SCAN single point with independent-particle optics, 2 runs (13 atoms, 242 k-points, spin-polarised): 89 s (1 k-point for the optics, 39 empty bands) and 32 min (60 empty bands, k·p interpolation between the k-points) on 4 vCPUs (Intel Xeon).", "Together these used 2.9 vCPU-hours."]}}